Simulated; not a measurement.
{"formula": "Cs3Ce3SnSe8", "space_group": "R-3m", "property": "Mössbauer parameters", "of": {"nucleus": "119Sn"}, "method": {"name": "r²SCAN+rVV10", "program": "dft", "known_error": "In our tests its isomer shifts missed 27 measured ones by 0.12 mm/s on average, and its splittings were typically a quarter off, and too large for tin(II)."}, "notes": ["The parameters are for atoms at rest. Velocities are for the γ ray of 23.87 keV. The splitting has the sign of eQVzz, for the excited level's tabulated quadrupole moment Q of −132 mb (Stone, IAEA, INDC(NDS)-0833, 2021).", "The hyperfine field rests on the calculated magnetic order, leaves out its orbital and dipolar parts, and isn't given as a value. At Sb in Pd₂MnSb it was 15% too large (Phys. Rev. C 13, OSTI 7362589).", "The isomer shift is against CaSnO₃ or SnO₂, from the density at the nucleus by a straight line that is fitted to the measured shifts of 27 sites. How well it ranks similar crystals hasn't been tested.", "Spin–orbit coupling is left out, which can move the gradients at and beside Ce and Sn. In our tests it moved some heavy elements' by next to nothing, and Bi's in Bi₂Se₃ by over half.", "The gradients are those of the magnetic state, whose order, uneven filling of the orbitals or slight distortion can give a site a gradient or an asymmetry that the structure's symmetry forbids.", "The remaining notes are on the crystal's structure and ground state.", "r²SCAN leaves the 4f electron of trivalent Ce at the Fermi level, which can make an insulator a metal. A partly filled 4f shell has several states in r²SCAN, and a calculation can end in one that is up to 0.1 eV per atom above the lowest.", "r²SCAN+rVV10 can give a metal moments that are too large, or that the real one lacks, and can choose the wrong order."], "caution": "The crystal's structure or ground state is in some doubt; see the notes after the results.", "values": {"sites": {"Sn": {"isomer_shift_mm_per_s": 2.26, "quadrupole_splitting_mm_per_s": 0.09, "Vzz_1e21_V_per_m2": -1.12, "asymmetry": 0, "Vzz_axis": "along c", "contact_hyperfine_field_T": null}}}, "structure": {"cell": {"a": 8.544, "c": 25.35}, "sites": [["Cs", "9d", 0.5, 0, 0.5], ["Ce", "9e", 0.5, 0, 0], ["Sn", "3a", 0, 0, 0], ["Se", "6c", 0, 0, 0.27], ["Se", "18h", 0.1725, 0.8275, 0.6056]], "relaxed_in": "r²SCAN+rVV10", "starting_structure": "a calculated one from the Alexandria database"}, "ground_state": {"method": "r²SCAN+rVV10", "program": "dft", "energy_above_hull_meV_per_atom": 51, "magnetic_order": "ferromagnetic", "kind_of_order_is_decided_in_this_method": false}, "notes_on_the_results": {"notes": ["At Sn the calculation gives a contact hyperfine field of +19.7 T, counted as positive along the crystal's net spin moment.", "By Löwdin's projections, Sn's valence shell holds 1.49 s and 1.89 p electrons, of which the p orbital along the axis of Vzz holds 0.64 electrons, and the two across it 0.63 each on average. These counts move charge from anions to cations, so they compare only between sites with like neighbours, and to about 0.03 electron. In our tests an imbalance of under 0.2 electron followed the gradient poorly. In a few test crystals an s electron was worth about +3.6 mm/s of shift, and a p electron −0.4.", "The remaining notes are on the crystal's structure and ground state.", "The magnetic order is undecided, since the lowest states are too close to rank with confidence.", "The ground state's Fermi level lies about 0.4 eV below a gap of about 0.4 eV, with 2 holes between them for every 15 atoms."]}, "run_times": {"this_property": ["r²SCAN+rVV10 single point with electric field gradients, 2 runs (15 atoms, spin-polarised): 3.5 min (432 k-points) and 3.6 min (196 k-points) on 16 vCPUs (Intel Xeon).", "r²SCAN+rVV10 single point (15 atoms, 196 k-points, spin-polarised): 4.5 min on 16 vCPUs (Intel Xeon).", "Together these used 3.1 vCPU-hours."]}}